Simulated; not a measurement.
{"formula": "Li2AgLaI6", "space_group": "R3", "property": "orbital make-up of the electronic states", "method": {"name": "r²SCAN+rVV10, with Löwdin's projections of the states", "program": "our DFT code", "known_error": "In our tests on 61 crystals, our DFT code and VASP agreed within 0.05 eV on a centre and 1 point on a share nine times in ten, but another choice of orbitals often changes a share by 10 to 60% of itself, and typically moves a centre by 0.1 eV, or by 0.3 for an early metal's d and 0.7 for a metal's p."}, "notes": ["Our DFT code projects the states on free atoms' orbitals, made orthogonal by Löwdin's method, and our own script averages over energy, so counts and shares are approximate.", "A shell's centre is the mean energy of the middle 80% of its filled states, over all its element's atoms, and its marks are the means around their 10% and 90% points. Its count includes its share of the bonds, so a formally empty shell has one too.", "Energies are from the valence-band top, and states are counted down to −12 eV, or −17 for La 5d and I 5p. A shell may have gaps between its marks, so its centre is a mean and needn't be a level. Weight in a distant band can pull a mark far out, and the centre too.", "The shares of the highest filled and the lowest empty state are means over any states that are degenerate with them. Those within 0.3 eV can differ, since a flatter band nearby can outweigh that state.", "The rest of the states lies in shells that aren't named, such as most elements' outer s, or in no orbital, as between the atoms. Most metals' empty p shells aren't projected on, so their neighbours' counts and shares take in part of that weight.", "The d shell of La is wide enough to take in part of the neighbours' states, so its weight in the filled states can be too high.", "The f shell of La is empty in the free atom, so its count is mixed in from other states, and its weight in the filled states depends much on the projection.", "r²SCAN puts the empty f levels of La too low, so their share of the lowest empty states can be too high.", "These states are calculated without spin–orbit coupling, which would split I 5p.", "The remaining notes are on the crystal's structure and ground state.", "r²SCAN+rVV10 puts Cu's and Ag's filled d levels too high, so such a compound's gap is typically 1 to 2 eV too narrow, and can close.", "With spin–orbit coupling a gap in r²SCAN+rVV10 is usually too narrow, so it needn't be nearer the real one than the gap without."], "caution": "The crystal's structure or ground state is in some doubt; see the notes after the results.", "structure": {"cell": {"a": 7.503, "c": 21.162}, "sites": [["Li", "3a", 0, 0, 0], ["Li", "3a", 0, 0, 0.4992], ["Ag", "3a", 0, 0, 0.1735], ["La", "3a", 0, 0, 0.8185], ["I", "9b", 0.0294, 0.3373, 0.0764], ["I", "9b", 0.0087, 0.678, 0.5795]], "relaxed_in": "r²SCAN+rVV10", "starting_structure": "a calculated one from the Alexandria database"}, "values": {"filled_shells": {"Ag 4d": {"electrons_per_atom": 10.0, "centre_eV": -2.44, "lower_mark_eV": -3.1, "upper_mark_eV": -0.8}, "La 5d": {"electrons_per_atom": 1.7, "centre_eV": null, "lower_mark_eV": null, "upper_mark_eV": -1.1}, "La 4f": {"electrons_per_atom": 0.2, "centre_eV": -1.07, "lower_mark_eV": -3.2, "upper_mark_eV": -0.3}, "I 5p": {"electrons_per_atom": 5.4, "centre_eV": -1.68, "lower_mark_eV": -3.0, "upper_mark_eV": -0.4}}, "shares_within_0.3_eV_of_the_valence_band_top_percent": {"I 5p": 75, "Ag 4d": 21, "La 5d": 1, "La 4f": 1, "the rest": 1}, "shares_within_0.3_eV_of_the_conduction_band_bottom_percent": {"La 4f": 87, "La 5d": 8, "I 5p": 2, "the rest": 3}, "shares_of_the_highest_filled_state_percent": {"I 5p": 76, "Ag 4d": 21, "La 5d": 1, "La 4f": 1, "the rest": 1}, "shares_of_the_lowest_empty_state_percent": {"La 4f": 93, "La 5d": 3, "I 5p": 1, "the rest": 3}}, "ground_state": {"method": "r²SCAN+rVV10", "program": "our DFT code", "energy_above_hull_meV_per_atom": 43, "magnetic_order": "none"}, "notes_on_the_results": {"notes": ["Part of La 5d lies far down, among the s bands, which pull its lower mark down to −10.4 eV, and can pull its centre too, which comes out at −2.79 eV, so neither is given as a value.", "The remaining notes are on the crystal's structure and ground state.", "The crystal's relaxation moved far from the starting structure."]}, "run_times": {"this_property": ["Our DFT code, r²SCAN+rVV10 single point with density of states (10 atoms, 4×4×4 k-mesh, 9×9×9 k-mesh for the density of states): 63 s on 16 vCPUs (Intel Xeon)."]}}